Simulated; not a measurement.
{"formula": "Ba2YCu4O8", "space_group": "Cmmm", "property": "relaxed structure and ground state", "method": {"name": "vdW-DF3-opt2", "program": "VASP 6.6.1", "in_general": "The crystal is relaxed with density functional theory in VASP, a plane-wave PAW code, using vdW-DF3-opt2, a nonlocal van der Waals functional, with spin. DFT starts from a learned potential's guess (PET-MAD or PET-OMat) where that lies near the starting structure, and from the starting structure too where the guess goes far. A few collinear magnetic orders are tried wherever a moment survives, and the relaxation keeps the starting symmetry unless such an order lowers it. All this is at 0 K, for perfectly ordered crystals, without zero-point energy, spin–orbit coupling or a Hubbard U. VASP gives the energies, forces and stresses, and our own optimiser moves the atoms and the cell, with the stress corrected for the finite cutoff."}, "structure": {"cell": {"a": 3.884, "b": 27, "c": 3.836}, "sites": [["Ba", "4i", 0, 0.1359, 0], ["Y", "2a", 0, 0, 0], ["Cu", "4j", 0, 0.287, 0.5], ["Cu", "4j", 0, 0.4379, 0.5], ["O", "4i", 0, 0.4476, 0], ["O", "4j", 0, 0.0527, 0.5], ["O", "4j", 0, 0.2172, 0.5], ["O", "4j", 0, 0.3552, 0.5]], "relaxed_in": "vdW-DF3-opt2", "starting_structure": "a measured one from the Crystallography Open Database", "before_relaxation": {"space_group": "Cmmm", "cell": {"a": 3.871, "b": 27.231, "c": 3.84}, "sites": [["Ba", "4i", 0, 0.135, 0], ["Y", "2a", 0, 0, 0], ["Cu", "4j", 0, 0.287, 0.5], ["Cu", "4j", 0, 0.4386, 0.5], ["O", "4i", 0, 0.4475, 0], ["O", "4j", 0, 0.0521, 0.5], ["O", "4j", 0, 0.2182, 0.5], ["O", "4j", 0, 0.3544, 0.5]]}}, "values": {"volume_Å3_per_atom": 13.41, "density_g_per_cm3": 6.16, "formation_energy_eV_per_atom": -1.874, "band_gap_eV": 0.0, "magnetic_order": "none"}, "measured": ["Measured at 295 K: a = 3.871 Å, b = 27.231 Å and c = 3.840 Å (Lightfoot et al., Acta Crystallographica C, 1991; COD 1000031). The relaxed volume is 0.6% smaller. In the measured cell, the relaxed fractional coordinates put every atom within 0.03 Å of its measured place."], "notes_on_the_results": {"notes": ["Relaxed Ba₂YCu₄O₈: space group Cmmm, 15 atoms in the primitive cell, 13.41 Å³ per atom, 6.16 g/cm³", "Neighbours: Ba has 10 O at 2.74 to 2.98 Å. Y has 8 O (4 at 2.39 and 4 at 2.40 Å) [YO₈ cube]. Cu1 has 4 O (1 at 1.84, 1 at 1.89 and 2 at 1.95 Å) [CuO₄ square, angles 87 to 93°]. Cu2 has 5 O (2 at 1.94, 2 at 1.96 and 1 at 2.23 Å) [CuO₅ square pyramid]. O1 and O2 have 2 Cu at 1.94 to 1.96 Å (165° apart), 2 Y at 2.39 to 2.40 Å and 2 Ba at 2.95 to 2.98 Å. O3 has 3 Cu (1 at 1.89 and 2 at 1.95 Å) and 2 Ba at 2.91 Å. O4 has 2 Cu at 1.84 and 2.23 Å (180° apart) and 4 Ba at 2.74 Å. The shortest Cu–Cu distance is 2.79 Å, Y–Cu 3.20 Å, Ba–Cu 3.38 Å, Ba–Y 3.67 Å, Ba–Ba 3.84 Å and Y–Y 3.84 Å.", "Formation energy: −1.874 eV per atom, from bcc Ba (space group Im-3m), hcp Y (space group P6_3/mmc), fcc Cu (space group Fm-3m) and O₂ molecules.", "Magnetism: no moments. No lower state came from starting with parallel or opposed spins. The first, coarse run had moments, which died in the relaxation.", "Band gap (vdW-DF3-opt2): none, so it is a metal. The density of states at the Fermi level, averaged over about 0.1 eV, is 0.25 per eV per atom."]}, "run_times": {"this_calculation": ["VASP, vdW-DF3-opt2 single point, 13 runs: from 44 s (15 atoms, 120 k-points, light settings) to 8.2 min (30 atoms, 70 k-points, spin-polarised, light settings) on 32 vCPUs, summing to 35 min.", "The learned potential PET-OMat, finite-difference Hessian to precondition DFT's relaxation, 3 runs (15 atoms): 8 to 10 s each on 4 vCPUs (AMD EPYC), summing to 27 s.", "VASP, vdW-DF3-opt2 relaxation, 3 runs (15 atoms, 3 steps): from 5.8 min (240 k-points) to 9.9 min (112 k-points, spin-polarised) on 32 vCPUs, summing to 23 min.", "VASP, vdW-DF3-opt2 single point with band energies (15 atoms, 196 k-points, bands at 129 k-points): 3.9 min on 32 vCPUs (AMD EPYC).", "Together these used 33 vCPU-hours."]}}